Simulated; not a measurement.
{"formula": "MgHgSe2", "space_group": "P-4m2", "property": "point defect", "of": {"defect": "F on Se's site"}, "method": {"name": "r²SCAN+rVV10 supercell at one k-point, searched from several starting structures in PBEsol, corrected for its size, and set against HSE06's band edges", "program": "VASP 6.6.1, with our DFT code for the band edges and the permittivity, and pydefect 0.10.1 for the correction"}, "notes": ["Charges from +1 to −1 were calculated, in a supercell of 48 atoms whose images lie 11.3 Å apart. There, at one mean-value k-point, away from Γ, VASP relaxed twelve defect structures with PBEsol, and then, with r²SCAN+rVV10, the best at each charge that the defect held. A relaxation stops, often at its first step in the second functional, once it is predicted to gain under 4 meV more in the first or 8 meV in the second, and that gain is counted. One that runs out of steps may have up to 50 meV left. The size correction (after Kumagai and Oba) uses a static permittivity of 10.6 to 14.7 by axis.", "F₂ is taken as no richer than at 1000 K and 1 bar, and all else is at 0 K.", "Only the nearest neighbours are listed, so longer bonds may be left out.", "The remaining notes are on the crystal's structure and ground state.", "Without spin–orbit coupling, a narrow gap in r²SCAN+rVV10 of a compound of Sb, Te, Hg or Tl can be too wide as well as too narrow."], "caution": "Some of these results are doubtful; see the notes after them.", "structure": {"cell": {"a": 4.298, "c": 5.941}, "sites": [["Mg", "1a", 0, 0, 0], ["Hg", "1c", 0.5, 0.5, 0.5], ["Se", "2g", 0, 0.5, 0.2355]], "relaxed_in": "r²SCAN+rVV10", "starting_structure": "a guess, made by putting other elements into a structure that a learned potential had relaxed, and scaling its cell"}, "values": {"host_band_gap_eV": 1.51, "stable_charges": [1, -1], "transition_levels": [{"charges": "+1/-1", "above_valence_band_eV": 1.29, "below_conduction_band_eV": 0.22}], "formation_energy_with_fermi_level_at_valence_band_top_eV": {"+1": 0.09, "-1": 2.68}, "formation_energy_with_fermi_level_in_mid_gap_eV": 0.85, "growth_for_these_energies": {"favours_the_defect": "most", "chemical_potentials_from_elements_at_0_K_eV": {"F": -4.59, "Se": -0.51}, "in_equilibrium_with": ["the phases into which the crystal would decompose, in its place", "elemental Hg", "solid HgSe from the Materials Project", "solid MgSe from the Materials Project", "solid MgF₂ from the Materials Project"]}}, "ground_state": {"method": "r²SCAN+rVV10", "program": "our DFT code", "energy_above_hull_meV_per_atom": 37, "magnetic_order": "none"}, "notes_on_the_results": {"notes": ["Aligned by the mean electrostatic potential, HSE06's valence-band top lies 0.28 eV below r²SCAN+rVV10's, and its conduction-band bottom 0.21 eV above r²SCAN+rVV10's, whose gap is 1.02 eV with the supercell's settings. These values leave out spin–orbit coupling, which narrows the ground state's gap by 0.10 eV. Unless it is said below, a deep level stays put while those edges move, so its depth changes by that edge's shift.", "The level (+1/−1) takes more than one electron at once (negative U), and there the charge 0 lies 0.21 eV higher by a hydrogen-like estimate.", "At a charge of +1, it has 2 Mg at 1.90 Å, where Se had 2 Mg at 2.56 Å and 2 Hg at 2.66 Å (of which 2 Hg are now 3.88 to 4.02 Å away), and lies 0.9 Å off the site, and 2 Hg atoms have moved 0.7 Å away from the defect's site. At a charge of −1, it has 2 Mg at 1.89 Å, where Se had 2 Mg at 2.56 Å and 2 Hg at 2.66 Å (of which 2 Hg are now 3.22 Å away), and lies 1.4 Å off the site, and 2 Hg atoms have moved 0.8 Å towards the defect's site.", "These energies put the crystal 37 meV per atom above its competing phases of other formulas, so it is taken as level with them, which narrows the chemical potentials' range or fixes them.", "Another form of this crystal is 2 meV per atom lower, so this one may be unstable to a distortion that this supercell can't hold."], "on_the_method": {"known_error": "Twenty donors' levels were 0.15 eV from measured ones on average, but the seven deeper than 0.1 eV were 0.4 off and the worst 1.4; formation energies were 0.5 eV off for Schottky and Frenkel pairs, nearly all in halides, and a like calculation of neutral oxygen vacancies was 0.8 eV off."}}, "run_times": {"this_property": ["Our DFT code, r²SCAN single point, 2 runs (4 atoms): 6 s (96 k-points) and 11 s (360 k-points) on 4 vCPUs (AMD EPYC).", "Our DFT code, r²SCAN single point with band energies, 2 runs (4 atoms, 96 k-points): 6 s (bands at 3 k-points) and 12 s (bands at 78 k-points) on 4 vCPUs (AMD EPYC).", "Our DFT code, HSE06 single point with band energies (4 atoms, 245 k-points, bands at 3 k-points): 43 s on 16 vCPUs (AMD EPYC).", "Our DFT code, r²SCAN single point with band energies (4 atoms, 245 k-points, bands at 4 k-points): 6 s on 4 vCPUs (AMD EPYC).", "Our DFT code, r²SCAN DFPT Γ-point phonons, permittivity and Born charges with their ground state (4 atoms, 192 k-points, 800-point k-mesh for the density and further k-points of its own for the field's response): 79 s on 4 vCPUs (AMD EPYC).", "Our DFT code, r²SCAN DFPT Γ-point phonons with their ground state (4 atoms, 768 k-points): 23 s on 16 vCPUs (AMD EPYC).", "pydefect, finite-size charge corrections, 14 runs: 2 to 5 s each on 4 vCPUs (AMD EPYC), summing to 35 s.", "Its runs, timed or not, include those on the perfect crystal, and any on an element, but not those behind its hull of competing phases."]}}